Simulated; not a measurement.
{"formula": "Y2RhPtSi4", "space_group": "Amm2", "property": "optical response and colour of a metal", "method": {"name": "r²SCAN", "program": "dft", "known_error": "In our tests on 21 metals, its reflectance near 633 nm missed the measured one by 4 percentage points in the median, but by 19 to 28 in copper, TiN and AuAl₂, and in an earlier test by 38 in VN."}, "notes": ["The spectrum is that of independent particles, without local fields or spin–orbit coupling. The free electrons' damping isn't calculated, but taken as 0.1 eV. The transitions between bands are smeared by 0.1 eV, and their lifetimes, which would smooth peaks and dips, are left out.", "A reflectance is a flat surface's at normal incidence, and the colour is that of its mirror reflection in daylight. They and ε are means over polarisations. The film is free-standing and has that mean ε, and the sunlight is AM1.5G. The sphere is far smaller than the wavelength, and a value for a range is a mean over photon energy.", "The lowest plasmon is taken as the first energy at which ε₁ rises through zero with an ε₂ under 2, or under 5 if that zero is sharp. The strongest peak of energy loss can lie far higher. Over 8 eV ε₁ often grazes zero, so the plasmon can be many eV wide, and another zero could have counted. Its energy hasn't been tested against measurement."], "structure": {"cell": {"a": 4.152, "b": 4.122, "c": 16.703}, "sites": [["Y", "2a", 0, 0, 0], ["Y", "2b", 0.5, 0, 0.2091], ["Rh", "2a", 0, 0, 0.7829], ["Pt", "2b", 0.5, 0, 0.4303], ["Si", "2a", 0, 0, 0.354], ["Si", "2a", 0, 0, 0.6431], ["Si", "2b", 0.5, 0, 0.5711], ["Si", "2b", 0.5, 0, 0.8524]], "relaxed_in": "r²SCAN", "starting_structure": "a calculated one from the Open Quantum Materials Database"}, "values": {"unscreened_plasma_energy_of_free_electrons_eV": 5.04, "least_unscreened_plasma_energy_over_polarisations_eV": 3.0, "polarisation_of_plasmon_and_onset": "along a", "lowest_plasmon_eV": 17.17, "interband_onset_eV": null, "reflectance_percent": {"450 nm": 44, "550 nm": 50, "633 nm": 51, "650 nm": 52}, "permittivity_at_633_nm": {"ε1": 0.21, "ε2": 14}, "interband_ε2": {"0.5 eV": 42, "0.75 eV": 38, "1 eV": 25, "1.25 eV": 19, "1.5 eV": 17, "2 eV": 13, "3 eV": 11, "5 eV": 7.9}, "colour_CIELAB": {"L*": 76, "a*": -2, "b*": 6, "C*": 6}, "sunlight_absorbed_by_an_opaque_piece_percent": 42, "daylight_through_a_10_nm_film_percent": 30, "width_of_hyperbolic_range_eV": 0.0, "absorption_of_a_small_sphere_in_water_um2_per_um3": {"400 to 700 nm": 19, "700 to 1350 nm": 7.0}, "mean_interband_ε2_from_800_to_2500_nm": 27}, "ground_state": {"method": "r²SCAN", "program": "dft", "energy_above_hull_meV_per_atom": 26, "magnetic_order": "none"}, "notes_on_the_results": {"notes": ["The free electrons' plasma energy is 5.04 eV (5.9 along a, 5.7 along b and 3.0 along c). The plasmon is given for light polarised along a, where the crystal conducts best. That polarisation's ε₁ first rises through zero at 4.06 eV, but with an ε₂ of 8.6 that is too damped to count as a plasmon. The lowest zero that is sharp, or has little loss, is the plasmon at 17.17 eV.", "For light polarised along a, the ε₂ of the transitions between bands is already over 1 at 0.3 eV, the lowest energy that is looked at, so no onset is given. A clear window, in which it stays under 1 just above the plasmon, is looked for only where the plasmon lies under 5 eV.", "At 633 nm, by axis, ε is −9.8 + 13i along a, 1.4 + 12i along b and 9.0 + 16i along c. Depending on the polarisation, it reflects 66% along a, 42% along b and 45% along c, a contrast of 23 points by the unrounded values.", "The absorption of a small sphere of it in water has no strong, clear peak between 0.5 and 5 eV, but rises to 58 μm² per μm³ by 5 eV. The sphere's plasmon needs ε₁ near −3.5 and a small ε₂.", "From 1.30 eV to 4.06 eV, ε₁ is negative for one polarisation and positive for another, and that is the widest of several such stretches. But to count as hyperbolic it has to be larger in size than ε₂ in both, and no such range is 0.05 eV wide. Within that stretch it comes nearest at 1.92 eV, where ε is −11 + 13i along a, 1.0 + 11i along b and 8.8 + 16i along c."]}, "run_times": {"this_property": ["r²SCAN single point with independent-particle optics (8 atoms, 540 k-points, 270-point k-mesh for the optics, 101 bands, k·p interpolation between the k-points): 85 s on 4 vCPUs (AMD EPYC)."]}}